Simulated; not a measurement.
{"formula": "VNi4Pt4", "space_group": "I4/mmm", "property": "plasma frequency and Fermi velocity", "method": {"name": "r²SCAN", "program": "The DFT code and BoltzTraP2 26.3.1", "known_error": "In our tests on 28 metals, its plasma frequencies missed the measured ones by 13% in the median and were mostly too high, most of all in the magnets Fe and FeSn, at 1.7 and 2.6 times the measured."}, "notes": ["BoltzTraP2 interpolated the bands from 1170 irreducible k-points. The sums over the Fermi surface are at 300 K, without spin–orbit coupling. The plasma frequency is Drude's, unscreened. All electrons are taken to have one mean free path λ, which isn't calculated. Correlations that make electrons heavier are left out.", "These are the figures of the magnetic order that is given, and can change much with that order.", "The remaining notes are on the crystal's structure and ground state.", "r²SCAN can give a metal moments that are too large, or that the real one lacks, and can choose the wrong order."], "values": {"plasma_frequency_eV": 4.73, "rms_fermi_velocity_1e5_m_per_s": 3.91, "resistivity_times_mean_free_path_1e-16_ohm_m2": 9.97, "lowest_plasma_frequency_eV": 4.38, "highest_plasma_frequency_eV": 5.35, "resistivity_times_mean_free_path_along_best_axis_1e-16_ohm_m2": 8.17, "resistivity_times_mean_free_path_along_worst_axis_1e-16_ohm_m2": 11.2, "spin_polarisation_of_current_percent": 4}, "structure": {"cell": {"a": 7.867, "c": 3.765}, "sites": [["V", "2a", 0, 0, 0], ["Ni", "8h", 0.341, 0.341, 0], ["Pt", "8i", 0.3183, 0, 0]], "relaxed_in": "r²SCAN", "starting_structure": "a calculated one, made by putting other elements into a structure from the Materials Project or the Crystallography Open Database and relaxing it with the learned potential PET-OMat"}, "ground_state": {"method": "r²SCAN", "program": "dft", "energy_above_hull_meV_per_atom": 5, "magnetic_order": "ferrimagnetic"}, "notes_on_the_results": {"notes": ["The plasma frequency is 4.38 eV in the ab plane and 5.35 along c, with a root mean square of 4.73.", "The resistivity times λ is 11.2 × 10⁻¹⁶ Ω m² in the ab plane and 8.17 along c, with a harmonic mean of 9.97.", "The mean plasma frequency is 3.41 eV for the majority spin and 3.28 eV for the minority spin, which add in squares. In these sums the two spins have 0.16 and 0.56 states per eV and atom, with root-mean-square velocities of 5.94 and 3.08 × 10⁵ m/s. With one relaxation time, the current's spin polarisation is 4%, in favour of the majority spin."]}, "run_times": {"this_property": ["r²SCAN single point with band energies, 9 runs (9 atoms, 1,029 k-points, spin-polarised): from 15 s (bands at 78 k-points) to 36 s (bands at 320 k-points) on 16 vCPUs (AMD EPYC), summing to 3.9 min.", "BoltzTraP2, band interpolation and Boltzmann transport, 4 runs (9 atoms, 15 bands): from 10 s (78 irreducible k-points) to 17 s (1,170 irreducible k-points) on 4 vCPUs (Intel Xeon), summing to 54 s.", "Together these used 66 vCPU-minutes."]}}